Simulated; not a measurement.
{"formula": "YAu2Ge2", "space_group": "I4/mmm", "property": "Bader charges", "method": {"name": "r²SCAN, with Bader's analysis of the density", "program": "our DFT code", "known_error": "In our tests on over 100 crystals, our DFT code's and VASP's mean charges of an element differed by 0.01 e in the median, and by about 0.3 e at most, in perchlorates, where our DFT code's match a calculation with all the electrons."}, "notes": ["A Bader charge is not an oxidation state: in a salt it's usually smaller, and in an alloy it also counts how the atoms share the space.", "Our own script averages the atoms' charges, and gives any maximum of the density on a bond between two like atoms of a non-metal or metalloid to those atoms.", "Electrons between the atoms, as in an electride, count as an atom's unless the density has a maximum there.", "The values leave out spin–orbit coupling."], "values": {"mean_charges_e": {"Y": 1.77, "Au": -0.73, "Ge": -0.16}, "mean_basin_volumes_Å3": {"Y": 16.9, "Au": 22.5, "Ge": 18.5}}, "structure": {"cell": {"a": 4.334, "c": 10.521}, "sites": [["Y", "2a", 0, 0, 0], ["Au", "4d", 0, 0.5, 0.25], ["Ge", "4e", 0, 0, 0.3862]], "relaxed_in": "r²SCAN", "starting_structure": "a calculated one from the Open Quantum Materials Database"}, "ground_state": {"method": "r²SCAN", "program": "our DFT code", "energy_above_hull_meV_per_atom": 93, "magnetic_order": "none"}, "run_times": {"this_property": ["Our DFT code, r²SCAN single point with Bader charges (5 atoms, 864 k-points): 12 s on 4 vCPUs (Intel Xeon)."]}}